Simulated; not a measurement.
{"formula": "Ba3In2O6", "space_group": "I4/mmm", "property": "barrier to an ion's migration", "of": {"ion": "O", "charge": -2, "mechanism": "vacancy", "path": "the easiest"}, "method": {"name": "HSE06 in a supercell, on paths from nudged elastic bands in the learned potential PET-MAD", "program": "The DFT code, with UPET 0.3.1 and ASE 3.30 for the paths", "known_error": "In our tests on 21 barriers of charged defects in insulators, nearly all of them vacancies, HSE06 missed the measured one by 0.16 eV on average and was too low in 17, where r²SCAN missed by 0.13 eV."}, "notes": ["The barrier is the least energy, above the lowest form of one isolated vacancy, at which the hops that were found join into an endless path. The energy to make the vacancy, its binding to other defects, and zero-point motion are left out.", "The supercell has 99 atoms and repeats every 12.6 Å, with the crystal's lattice held. The vacancy is made by removing O²⁻, against a uniform background charge, so no polaron goes with it. The lattice is r²SCAN's, and HSE06's own could give another barrier. The potential has no notion of charge, so its own energies may be those of another charge.", "The potential's own values come from structures that the learned potential PET-MAD relaxed and DFT didn't. The potential was trained on r²SCAN, and has no notion of charge.", "HSE06 samples the supercell's whole zone with one special k-point.", "An element's sites are numbered in the order in which the structure lists them.", "Fixed settings of the search for hops, unless a run says otherwise: BFGS relaxes the defect's forms to 0.015 eV/Å or for 150 steps, whichever comes first. A band starts with 5 to 9 images between its ends, and has springs of 1 eV/Å² and the improved tangent. FIRE moves it to 0.3 eV/Å or for 25 steps, and then, with its top image climbing and looser limits for the others, to 0.04 eV/Å or for 80 steps. A band that passes a resting place is split there. A top image that hasn't settled is then moved on its own, by BFGS. A hop is given up if its ends relax to other places, if over 0.12 eV/Å is left on its top image, or if an atom jumps over 2.2 Å between images. In a larger cell BFGS relaxes each form and saddle to 0.01 eV/Å or for 110 steps, with a saddle kept from moving along its band. Any band still running 120 minutes into the search is stopped, and so is any relaxation at 180 minutes.", "Fixed settings of DFT's correction of a hop: it takes up to 10 quasi-Newton steps, which start from the potential's force constants and move no atom over 0.2 Å. They end once the next is predicted to change the energy by under 0.02 eV, or 0.06 after the last that is allowed, and that change is added. A saddle whose first forces reach 0.15 eV/Å (rms) is also tested by a step off it, if any step is left. HSE06 takes its own such steps after the semilocal functional's, from that one's geometry and force constants wherever it has settled the cell.", "The remaining notes are on the crystal's structure and ground state.", "The gap of an oxide of Zn, Cd, In or tetravalent Sn in r²SCAN is often half the real one."], "caution": "Some of these results are doubtful; see the notes after them.", "values": {"barrier_eV": 0.49, "path_crosses_the_crystal": "in the ab plane", "hops_calculated_in_DFT": [{"between": "O2 and O2", "length_Å": 2.97, "direction": "along ⟨110⟩", "saddle_above_the_lowest_form_eV": 0.49}, {"between": "O2 and O1", "length_Å": 3.25, "direction": "in the ac plane", "saddle_above_the_lowest_form_eV": 0.86}], "energy_above_the_lowest_form_eV": {"O2": 0.0, "the split form on O2/O2": 0.05, "O1": 0.86}, "neighbours_of_the_moving_ion": {"at_the_limiting_saddle": "1 In at 1.97 Å and 2 Ba at 2.47 to 2.62 Å", "nearest_other_atom_there": "O at 3.17 Å", "nearest_In_there_had_they_not_moved": "1.63 Å", "nearest_In_when_it_is_on_its_lattice_site": "2 at 2.14 Å"}, "by_the_learned_potential_alone": {"barrier_without_size_correction_eV": 0.74, "energies_along_the_limiting_hop_without_size_correction_eV": [0.01, 0.19, 0.57, 0.74, 0.57, 0.18, 0.0], "limiting_hop_bows_by_Å": 0.0}}, "structure": {"cell": {"a": 4.203, "c": 21.652}, "sites": [["Ba", "2a", 0, 0, 0], ["Ba", "4e", 0, 0, 0.1831], ["In", "4e", 0, 0, 0.3977], ["O", "4e", 0, 0, 0.3016], ["O", "8g", 0, 0.5, 0.084]], "relaxed_in": "r²SCAN", "starting_structure": "a measured one from the Crystallography Open Database"}, "ground_state": {"method": "r²SCAN", "program": "dft", "energy_above_hull_meV_per_atom": 0, "magnetic_order": "none"}, "notes_on_the_results": {"notes": ["As the potential relaxes it in this supercell, without DFT, the vacancy is lowest at O2. It is 0.21 eV higher when split, with one O between two empty sites, O2 and O2, that lie 3.64 Å apart (that O has 2 In at 2.16 Å and 2 Ba at 2.63 Å); and 0.49 eV higher at O1.", "The barrier isn't corrected for the strain between the defect and its periodic copies, which is often worth 0.1 eV. The potential's correction, from a cell of 198 atoms (14.0 Å), wasn't applied, since the potential is too far from HSE06 here.", "For comparison, r²SCAN by the DFT code puts the limiting saddle 0.60 eV above the same form of the vacancy, in the same supercell, where HSE06 has 0.49.", "On the vacancy as r²SCAN had relaxed it, HSE06 found forces of 0.10 eV/Å (rms), and took 1 step, which moved atoms by up to 0.03 Å. On the saddle as r²SCAN had relaxed it, HSE06 found forces of 0.10 eV/Å (rms), and took 1 step, which moved atoms by up to 0.04 Å.", "HSE06's barrier was sought only for the easiest path. In the semilocal functional, the easiest path takes 0.60 eV, and joining hops into one network in all three directions takes 2.68 eV with a size correction, by a calculation that rests partly on structures which only the potential relaxed.", "In the supercell the potential has 0.74 eV for the saddle that limits its own easiest path, and on the same structures, with no atom moved, a second potential, PET-OMat, has 0.75 eV.", "The search follows a limited number of forms and hops, and can miss a lower path. Of 26 candidate hops, 20 were followed to a saddle, and 12 of those proved to be several hops in a row."]}, "run_times": {"this_property": ["HSE06 single point, 11 runs: from 13 s (11 atoms, 25 k-points) to 7.8 min (98 atoms, 1 k-point, charged cell) on 16 vCPUs (AMD EPYC), summing to 63 min.", "r²SCAN single point, 12 runs: from 3 s (11 atoms, 25 k-points) to 2.2 min (98 atoms, 1 k-point, charged cell) on 4 vCPUs (AMD EPYC), summing to 23 min.", "The learned potential PET-MAD, relaxations and nudged elastic bands for a vacancy's hops (98 atoms, at least 20 paths, minima and saddles relaxed again with 197 atoms): 64 min on 16 vCPUs (Intel Xeon).", "The learned potential PET-MAD, finite-difference Hessian to precondition DFT's steps, 5 runs (98 atoms): 73 to 87 s each on 4 vCPUs (Intel Xeon), summing to 6.7 min.", "Together these used 36 vCPU-hours."]}}